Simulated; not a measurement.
{"formula": "Be2SnSiAs4", "space_group": "I-4", "property": "Raman spectrum", "method": {"name": "harmonic modes at Γ, from force constants, Born charges and Raman tensors by perturbation theory in r²SCAN, with Placzek's formula for a powder's areas at 532 nm and 300 K, off resonance", "program": "The DFT code, with our own scripts for the modes, their symmetries and their areas", "known_error": "In our tests on 40 insulators, half of 110 measured Raman lines were met within 1.4%, and nine in ten within 7%; the line of largest area was the one that is measured strongest in 8 of 10 crystals (whose spectra we took from memory), and no efficiency was set against a measured one."}, "notes": ["Strongest means of largest area. Widths aren't calculated, and a narrow line may stand taller.", "Only a few kinds of bond are examined in naming a mode's motion, so it may also stretch others.", "Stability away from Γ wasn't calculated.", "The values leave out spin–orbit coupling.", "The remaining notes are on the crystal's structure and ground state.", "With spin–orbit coupling a gap in r²SCAN is usually too narrow, so it needn't be nearer the real one than the gap without."], "caution": "Some of these results are doubtful; see the notes after them.", "structure": {"cell": {"a": 5.475, "c": 10.974}, "sites": [["Be", "2a", 0, 0, 0], ["Be", "2c", 0, 0.5, 0.25], ["Sn", "2b", 0, 0, 0.5], ["Si", "2d", 0, 0.5, 0.75], ["As", "8g", 0.2164, 0.23, 0.1322]], "relaxed_in": "r²SCAN", "starting_structure": "a calculated one from the Open Quantum Materials Database"}, "values": {"lines_allowed_by_symmetry": 15, "strongest_line_cm-1": 199, "strongest_line_percent_of_area": 39, "strongest_line_efficiency_1e-9_per_cm_per_sr": 9600, "total_efficiency_1e-9_per_cm_per_sr": 24000, "lines": [{"frequency_cm-1": 101, "symmetry": "E", "area_percent_of_strongest": 5, "kinetic_energy_and_motion": "As 60%, Sn 31%"}, {"frequency_cm-1": 125, "symmetry": "B", "area_percent_of_strongest": 21, "kinetic_energy_and_motion": "As 51%, Sn 43%"}, {"frequency_cm-1": 153, "symmetry": "E", "area_percent_of_strongest": 13, "kinetic_energy_and_motion": "As 89%"}, {"frequency_cm-1": 164, "symmetry": "B", "area_percent_of_strongest": 3, "kinetic_energy_and_motion": "As 84%"}, {"frequency_cm-1": 193, "symmetry": "A", "area_percent_of_strongest": 1, "kinetic_energy_and_motion": "As 100%"}, {"frequency_cm-1": 199, "symmetry": "A", "area_percent_of_strongest": 100, "kinetic_energy_and_motion": "As 100%"}, {"frequency_cm-1": 222, "symmetry": "A", "area_percent_of_strongest": 11, "kinetic_energy_and_motion": "As 100%"}, {"frequency_cm-1": 239, "symmetry": "E", "area_percent_of_strongest": 9, "kinetic_energy_and_motion": "As 59%, Sn 41%"}, {"frequency_cm-1": 249, "symmetry": "B", "area_percent_of_strongest": 35, "kinetic_energy_and_motion": "As 69%, Sn 31%"}, {"frequency_cm-1": 360, "symmetry": "B", "area_percent_of_strongest": 2, "kinetic_energy_and_motion": "Si 73%, As 20%; stretches Si–As"}, {"frequency_cm-1": 382, "symmetry": "E", "area_percent_of_strongest": 1, "kinetic_energy_and_motion": "Si 82%, As 16%; stretches Si–As"}, {"frequency_cm-1": 456, "symmetry": "E", "area_percent_of_strongest": 7, "kinetic_energy_and_motion": "Be 95%; stretches Be–As"}, {"frequency_cm-1": 495, "symmetry": "E", "area_percent_of_strongest": 35, "kinetic_energy_and_motion": "Be 91%; stretches Be–As"}, {"frequency_cm-1": 503, "symmetry": "B", "area_percent_of_strongest": 10, "kinetic_energy_and_motion": "Be 85%; stretches Be–As"}, {"frequency_cm-1": 546, "symmetry": "B", "area_percent_of_strongest": 4, "kinetic_energy_and_motion": "Be 94%; stretches Be–As"}], "optical_modes_by_where_symmetry_allows_them": {"Raman": "3A", "Raman and infrared": "6B + 6E"}, "mean_electronic_permittivity": 10.59}, "ground_state": {"method": "r²SCAN", "program": "dft", "energy_above_hull_meV_per_atom": 14, "magnetic_order": "none"}, "notes_on_the_results": {"notes": ["In the vibration at 199 cm⁻¹, with the largest move of an atom taken as 0.1 Å, the first-order changes of length include +0.02 to +0.07 Å for Be–As (2.26 to 2.29 Å long, and changing most at 2.26), −0.03 Å for Si–As (2.38 Å long) and −0.08 Å for Sn–As (2.59 Å long).", "With a least direct gap of only 1.39 eV in r²SCAN, the Raman strengths are rough, and in our test a gap of 1.2 eV gave ZnO the wrong strongest line. They grow fast as a gap narrows, so any error in the gap shows in them, and a laser of 2.33 eV that is near the real gap, or above it, gives other strengths, by resonance.", "Polar modes are given at their transverse frequencies, with only the Raman area that is scattered within about 15 cm⁻¹ of those. Their longitudinal and oblique waves scatter at other frequencies, up to 552 cm⁻¹, and are left out of the lines, the total and the shares.", "The remaining notes are on the crystal's structure and ground state.", "At its size, the gap in r²SCAN is typically 20 to 40% too narrow, by our tests, and can be under half the real one."]}, "run_times": {"this_property": ["r²SCAN DFPT Γ-point phonons, permittivity and Born charges with their ground state (8 atoms, 128 k-points, 432-point k-mesh for the density and further k-points of its own for the field's response): 82 s on 16 vCPUs (AMD EPYC).", "r²SCAN DFPT Raman tensors and χ⁽²⁾ with their ground state (8 atoms, 5×5×5 k-mesh, 10×10×10 k-mesh for the density and further k-points of its own for the field's response): 5.1 min on 16 vCPUs (AMD EPYC).", "Together these used 1.7 vCPU-hours."]}}